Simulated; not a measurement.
{"pair": "Ne–Cr", "atomic_numbers": [10, 24], "series": ["Short-range repulsion between Ne and another atom", "Short-range repulsion between Cr and another atom"], "about": "The energy of two neutral atoms as they're pushed together, over that of the separate atoms in the same method. It sets how an ion scatters and slows in plasma etching, sputtering and implantation. Each value is that of the lowest electronic state found with the nuclei at rest. A real collision can be too fast to stay in that state, and can eject electrons, and in a solid the neighbours change the last few eV.", "method": "All-electron calculations in PySCF, spin-unrestricted, with scalar relativity (spin-free X2C), Gaussian nuclei, density fitting and no spin–orbit coupling. The basis is Dyall's uncontracted all-electron triple-zeta one, to which we added even-tempered diffuse functions, and d and f functions in its gaps. It has no counterpoise correction. Of the functionals, r²SCAN is the main one, and only ωB97M-V has a term for dispersion.", "search": "At each distance r²SCAN searched the spins and the numbers of filled σ, π, δ and φ orbitals, in the like double-zeta basis, with real orbitals and the symmetry C2v. It moved one electron at a time, tried the neighbouring distances' configurations and orbitals, and tried opposite spins on the two atoms. The other methods ranked up to twelve of its configurations within 2 eV of its lowest, in that basis. Its own lowest few and each of theirs were then run in the triple-zeta basis, where each method gives its lowest. They all start from r²SCAN's orbitals, so they can miss a state that it puts higher or lacks, as where Hartree–Fock would part the two spins further, or slide into another of the same symmetry. No solution's stability was tested, so one may be a saddle point, and too high. For each free atom, up to eight within 2 eV were run in every method. A d-block atom was also run from every high-spin filling of its s and d orbitals, and of their hybrids. Under about 100 eV, Hartree–Fock then made a like search of its own for the pair, and gives the lower of its two results. MP2 and CCSD(T) weren't run on that search's states.", "correlated_methods": "CCSD(T) is unrestricted MP2 in the triple-zeta basis, plus the difference between CCSD(T) and MP2 in the double-zeta one, without its highest empty orbitals. For the pair it's the lowest over the configurations that are lowest in r²SCAN, ωB97M-V or MP2. A run with an amplitude over 0.6 has broken down, and isn't counted, for the pair or for an atom. CCSD(T) also needs the same Hartree–Fock determinant in both bases. So under 100 eV it isn't given where a jump in the difference between their MP2 correlation energies suggests otherwise, as at about 0.2% of points. MP2 and CCSD(T) correlate all 34 electrons.", "formulas": "ZBL, Kr–C and Molière aren't calculations of this pair. They're the general screened Coulomb formulas that simulators of sputtering and implantation use, with the last two on Firsov's screening length, as in SDTrimSP's manual (Mutzke et al., report IPP 2019-02).", "numerical_checks": "A sample of 89 pairs was searched again, about twice as widely. Atoms with open d shells are the hardest to search, and there is one such atom in 39 of those pairs, and two in 14. Of the sample's 1845 distances, the second search was over 0.05 eV lower at 5 (at worst by 0.08 eV, for Mg–La at 2.2 Å, or 4% of its energy of 2.11 eV), and the first at 4 (at worst by 0.12 eV, for Br–Zr at 2 Å, or 7.1% of its energy of -1.67 eV). At 24 test geometries of 12 pairs, a much finer grid, exact integrals on the same density, and dropping fewer nearly dependent functions each moved r²SCAN's repulsion by at most 0.004 eV, and at most 0.7%.", "lab_check": "This sort of pair hasn't been checked against measurements, which we have only for pairs of noble gases. Pairs of noble gases missed our check against 26 curves of 14 pairs, which were fitted to the scattering of fast beams between 1954 and 1974, and mostly come from one review (Leonas, Sov. Phys. Usp. 15, 266 (1973)). At the middles of those curves, from 0.4 to 78 eV, r²SCAN's closest approach is off by a mean 5.4% (the mark was 5%, the signed mean is +3.7% and the worst 13%), CCSD(T)'s by 5.4% and the ZBL formula's by 9.7%. In its changes between pairs, of a mean 0.61 Å, r²SCAN is off by 21% (the mark was a third), with the right sign in 219 of the 222 over 0.1 Å.", "free_atoms_in_r²SCAN": {"Ne": {"spin": 0, "highest_filled_level_eV": -13.97}, "Cr": {"spin": 6, "highest_filled_level_eV": -3.82}}, "energies_eV": [{"distance_Å": 0.125, "r²SCAN": 11701.3, "LDA": 11688.5, "PBE0": 11700.1, "ωB97M-V": 11703.3, "Hartree–Fock": 11708.7, "MP2": 11703.2, "CCSD(T)": 11703.5, "ZBL": 11455.1, "Kr–C": 11718.6, "Molière": 11215.9}, {"distance_Å": 0.15, "r²SCAN": 8488.6, "LDA": 8476.8, "PBE0": 8487.5, "ωB97M-V": 8490.7, "Hartree–Fock": 8494.4, "MP2": 8490.1, "CCSD(T)": 8490.7, "ZBL": 8324.0, "Kr–C": 8539.6, "Molière": 8185.6}, {"distance_Å": 0.2, "r²SCAN": 4844.0, "LDA": 4833.7, "PBE0": 4842.7, "ωB97M-V": 4845.0, "Hartree–Fock": 4848.1, "MP2": 4843.8, "CCSD(T)": 4844.2, "ZBL": 4828.8, "Kr–C": 5007.8, "Molière": 4825.9}, {"distance_Å": 0.25, "r²SCAN": 3017.8, "LDA": 3008.7, "PBE0": 3016.5, "ωB97M-V": 3018.4, "Hartree–Fock": 3020.6, "MP2": 3017.1, "CCSD(T)": 3017.4, "ZBL": 3039.7, "Kr–C": 3200.4, "Molière": 3121.4}, {"distance_Å": 0.3, "r²SCAN": 2024.2, "LDA": 2016.0, "PBE0": 2022.9, "ωB97M-V": 2024.7, "Hartree–Fock": 2026.6, "MP2": 2023.5, "CCSD(T)": 2023.8, "ZBL": 2021.0, "Kr–C": 2162.5, "Molière": 2151.0}, {"distance_Å": 0.35, "r²SCAN": 1429.9, "LDA": 1422.7, "PBE0": 1428.7, "ωB97M-V": 1430.3, "Hartree–Fock": 1432.5, "MP2": 1429.7, "CCSD(T)": 1429.8, "ZBL": 1398.9, "Kr–C": 1519.5, "Molière": 1551.4}, {"distance_Å": 0.4, "r²SCAN": 1014.2, "LDA": 1007.3, "PBE0": 1013.1, "ωB97M-V": 1014.2, "Hartree–Fock": 1018.4, "MP2": 1013.2, "CCSD(T)": 1013.8, "ZBL": 999.1, "Kr–C": 1099.4, "Molière": 1157.1}, {"distance_Å": 0.45, "r²SCAN": 713.7, "LDA": 707.8, "PBE0": 712.6, "ωB97M-V": 713.4, "Hartree–Fock": 716.6, "MP2": 712.4, "CCSD(T)": 712.8, "ZBL": 731.9, "Kr–C": 814.0, "Molière": 884.9}, {"distance_Å": 0.5, "r²SCAN": 510.6, "LDA": 505.5, "PBE0": 509.7, "ωB97M-V": 510.3, "Hartree–Fock": 513.1, "MP2": 509.3, "CCSD(T)": 509.6, "ZBL": 547.5, "Kr–C": 614.1, "Molière": 689.9}, {"distance_Å": 0.6, "r²SCAN": 278.3, "LDA": 274.1, "PBE0": 277.5, "ωB97M-V": 277.9, "Hartree–Fock": 280.7, "MP2": 277.2, "CCSD(T)": 277.4, "ZBL": 322.2, "Kr–C": 365.8, "Molière": 436.7}, {"distance_Å": 0.7, "r²SCAN": 165.6, "LDA": 161.9, "PBE0": 164.9, "ωB97M-V": 165.0, "Hartree–Fock": 168.3, "MP2": 164.7, "CCSD(T)": 164.8, "ZBL": 199.5, "Kr–C": 228.5, "Molière": 287.0}, {"distance_Å": 0.8, "r²SCAN": 106.5, "LDA": 103.1, "PBE0": 105.9, "ωB97M-V": 105.8, "Hartree–Fock": 109.6, "MP2": 105.8, "CCSD(T)": 105.8, "ZBL": 128.4, "Kr–C": 148.2, "Molière": 193.4}, {"distance_Å": 0.9, "r²SCAN": 71.42, "LDA": 68.22, "PBE0": 70.97, "ωB97M-V": 70.75, "Hartree–Fock": 75.08, "MP2": 70.98, "CCSD(T)": 70.94, "ZBL": 85.09, "Kr–C": 98.97, "Molière": 132.7}, {"distance_Å": 1.0, "r²SCAN": 47.56, "LDA": 45.32, "PBE0": 47.43, "ωB97M-V": 47.31, "Hartree–Fock": 50.15, "MP2": 47.96, "CCSD(T)": 47.76, "ZBL": 57.74, "Kr–C": 67.67, "Molière": 92.23}, {"distance_Å": 1.1, "r²SCAN": 30.46, "LDA": 28.6, "PBE0": 30.37, "ωB97M-V": 30.19, "Hartree–Fock": 32.42, "MP2": 30.79, "CCSD(T)": 30.48, "ZBL": 39.95, "Kr–C": 47.15, "Molière": 64.79}, {"distance_Å": 1.2, "r²SCAN": 19.31, "LDA": 17.79, "PBE0": 19.25, "ωB97M-V": 18.99, "Hartree–Fock": 20.69, "MP2": 19.59, "CCSD(T)": 19.17, "ZBL": 28.11, "Kr–C": 33.35, "Molière": 45.9}, {"distance_Å": 1.3, "r²SCAN": 12.28, "LDA": 11.01, "PBE0": 12.22, "ωB97M-V": 11.9, "Hartree–Fock": 13.21, "MP2": 12.52, "CCSD(T)": 12.02, "ZBL": 20.07, "Kr–C": 23.88, "Molière": 32.75}, {"distance_Å": 1.4, "r²SCAN": 7.935, "LDA": 6.877, "PBE0": 7.89, "ωB97M-V": 7.498, "Hartree–Fock": 8.56, "MP2": 8.157, "CCSD(T)": 7.61, "ZBL": 14.53, "Kr–C": 17.27, "Molière": 23.51}, {"distance_Å": 1.5, "r²SCAN": 5.291, "LDA": 4.404, "PBE0": 5.252, "ωB97M-V": 4.806, "Hartree–Fock": 5.714, "MP2": 5.502, "CCSD(T)": 4.934, "ZBL": 10.64, "Kr–C": 12.59, "Molière": 16.96}, {"distance_Å": 1.6, "r²SCAN": 3.605, "LDA": 2.952, "PBE0": 3.659, "ωB97M-V": 3.173, "Hartree–Fock": 3.994, "MP2": 3.69, "CCSD(T)": 3.333, "ZBL": 7.884, "Kr–C": 9.236, "Molière": 12.29}, {"distance_Å": 1.8, "r²SCAN": 1.6, "LDA": 1.311, "PBE0": 1.716, "ωB97M-V": 1.591, "Hartree–Fock": 1.894, "MP2": 1.69, "CCSD(T)": 1.661, "ZBL": 4.464, "Kr–C": 5.054, "Molière": 6.529}, {"distance_Å": 2.0, "r²SCAN": 0.766, "LDA": 0.567, "PBE0": 0.863, "ωB97M-V": 0.854, "Hartree–Fock": 0.99, "MP2": 0.857, "CCSD(T)": 0.826, "ZBL": 2.622, "Kr–C": 2.81, "Molière": 3.512}, {"distance_Å": 2.2, "r²SCAN": 0.394, "LDA": 0.248, "PBE0": 0.469, "ωB97M-V": 0.479, "Hartree–Fock": 0.573, "MP2": 0.478, "CCSD(T)": 0.45, "ZBL": 1.589, "Kr–C": 1.581, "Molière": 1.908}, {"distance_Å": 2.4, "r²SCAN": 0.212, "LDA": 0.101, "PBE0": 0.269, "ωB97M-V": 0.294, "Hartree–Fock": 0.357, "MP2": 0.283, "CCSD(T)": 0.261, "ZBL": 0.988, "Kr–C": 0.898, "Molière": 1.045}, {"distance_Å": 2.6, "r²SCAN": 0.115, "LDA": 0.028, "PBE0": 0.158, "ωB97M-V": 0.192, "Hartree–Fock": 0.232, "MP2": 0.172, "CCSD(T)": 0.155, "ZBL": 0.628, "Kr–C": 0.514, "Molière": 0.576}, {"distance_Å": 2.8, "r²SCAN": 0.061, "LDA": -0.007, "PBE0": 0.093, "ωB97M-V": 0.128, "Hartree–Fock": 0.154, "MP2": 0.104, "CCSD(T)": 0.092, "ZBL": 0.407, "Kr–C": 0.296, "Molière": 0.32}], "closest_approach": {"about": "The turning point of a head-on collision with that energy in the centre-of-mass frame, by interpolating each method's energies.", "values": [{"energy_eV": 1, "distance_Å": {"r²SCAN": 1.925, "LDA": 1.865, "PBE0": 1.955, "ωB97M-V": 1.948, "Hartree–Fock": 1.997, "MP2": 1.952, "CCSD(T)": 1.943, "ZBL": 2.395, "Kr–C": 2.362, "Molière": 2.415}, "formulas'_errors_in_%_of_r²SCAN's_distance": {"ZBL": 24.4, "Kr–C": 22.7, "Molière": 25.4}, "of_the_methods_but_Hartree–Fock": {"spread_in_%_of_r²SCAN's_distance": 4.7, "against_ZBL": "all stop the atoms closer together"}}, {"energy_eV": 3, "distance_Å": {"r²SCAN": 1.645, "LDA": 1.596, "PBE0": 1.652, "ωB97M-V": 1.615, "Hartree–Fock": 1.676, "MP2": 1.652, "CCSD(T)": 1.629, "ZBL": 1.948, "Kr–C": 1.977, "Molière": 2.051}, "formulas'_errors_in_%_of_r²SCAN's_distance": {"ZBL": 18.4, "Kr–C": 20.2, "Molière": 24.7}, "of_the_methods_but_Hartree–Fock": {"spread_in_%_of_r²SCAN's_distance": 3.4, "against_ZBL": "all stop the atoms closer together"}}, {"energy_eV": 10, "distance_Å": {"r²SCAN": 1.346, "LDA": 1.32, "PBE0": 1.345, "ωB97M-V": 1.337, "Hartree–Fock": 1.364, "MP2": 1.352, "CCSD(T)": 1.34, "ZBL": 1.52, "Kr–C": 1.574, "Molière": 1.665}, "formulas'_errors_in_%_of_r²SCAN's_distance": {"ZBL": 12.9, "Kr–C": 16.9, "Molière": 23.7}, "of_the_methods_but_Hartree–Fock": {"spread_in_%_of_r²SCAN's_distance": 2.3, "against_ZBL": "all stop the atoms closer together"}}, {"energy_eV": 30, "distance_Å": {"r²SCAN": 1.103, "LDA": 1.09, "PBE0": 1.103, "ωB97M-V": 1.101, "Hartree–Fock": 1.117, "MP2": 1.106, "CCSD(T)": 1.103, "ZBL": 1.181, "Kr–C": 1.231, "Molière": 1.326}, "formulas'_errors_in_%_of_r²SCAN's_distance": {"ZBL": 7.0, "Kr–C": 11.6, "Molière": 20.2}, "of_the_methods_but_Hartree–Fock": {"spread_in_%_of_r²SCAN's_distance": 1.5, "against_ZBL": "all stop the atoms closer together"}}, {"energy_eV": 100, "distance_Å": {"r²SCAN": 0.815, "LDA": 0.807, "PBE0": 0.814, "ωB97M-V": 0.813, "Hartree–Fock": 0.824, "MP2": 0.814, "CCSD(T)": 0.814, "ZBL": 0.86, "Kr–C": 0.897, "Molière": 0.977}, "formulas'_errors_in_%_of_r²SCAN's_distance": {"ZBL": 5.5, "Kr–C": 10.1, "Molière": 19.9}, "of_the_methods_but_Hartree–Fock": {"spread_in_%_of_r²SCAN's_distance": 1.0, "against_ZBL": "all stop the atoms closer together"}}, {"energy_eV": 300, "distance_Å": {"r²SCAN": 0.587, "LDA": 0.584, "PBE0": 0.586, "ωB97M-V": 0.586, "Hartree–Fock": 0.588, "MP2": 0.586, "CCSD(T)": 0.586, "ZBL": 0.614, "Kr–C": 0.641, "Molière": 0.689}, "formulas'_errors_in_%_of_r²SCAN's_distance": {"ZBL": 4.7, "Kr–C": 9.3, "Molière": 17.5}, "of_the_methods_but_Hartree–Fock": {"spread_in_%_of_r²SCAN's_distance": 0.4, "against_ZBL": "all stop the atoms closer together"}}, {"energy_eV": 1000, "distance_Å": {"r²SCAN": 0.402, "LDA": 0.401, "PBE0": 0.4019, "ωB97M-V": 0.402, "Hartree–Fock": 0.4026, "MP2": 0.4019, "CCSD(T)": 0.402, "ZBL": 0.3999, "Kr–C": 0.4154, "Molière": 0.4267}, "formulas'_errors_in_%_of_r²SCAN's_distance": {"ZBL": -0.5, "Kr–C": 3.3, "Molière": 6.1}, "of_the_methods_but_Hartree–Fock": {"spread_in_%_of_r²SCAN's_distance": 0.2, "against_ZBL": "all stop the atoms farther apart"}}, {"energy_eV": 3000, "distance_Å": {"r²SCAN": 0.2507, "LDA": 0.2503, "PBE0": 0.2506, "ωB97M-V": 0.2507, "Hartree–Fock": 0.2508, "MP2": 0.2507, "CCSD(T)": 0.2507, "ZBL": 0.2515, "Kr–C": 0.2578, "Molière": 0.255}, "formulas'_errors_in_%_of_r²SCAN's_distance": {"ZBL": 0.3, "Kr–C": 2.9, "Molière": 1.7}, "of_the_methods_but_Hartree–Fock": {"spread_in_%_of_r²SCAN's_distance": 0.1, "against_ZBL": "all stop the atoms closer together"}}]}, "momentum_transfer_cross_section": {"about": "The classical scattering integral of 1 − cos θ over the impact area, at that energy in the centre-of-mass frame, by our own quadrature. A calculated curve counts only where it's positive, so the pair's attraction is left out. The nuclear stopping is the energy that the moving atom loses to one at rest, integrated over the impact area, and so is that area times half its loss in a head-on collision. It's for the elements' mean masses, and leaves out electronic stopping.", "values": [{"energy_eV": 100, "area_Å²": {"r²SCAN": 2.59, "LDA": 2.53, "PBE0": 2.58, "ωB97M-V": 2.58, "Hartree–Fock": 2.66, "MP2": 2.59, "CCSD(T)": 2.59, "ZBL": 2.85, "Kr–C": 3.11, "Molière": 3.68}, "formulas'_errors_in_%_of_r²SCAN's_area": {"ZBL": 10.1, "Kr–C": 20.1, "Molière": 41.9}, "nuclear_stopping": {"Ne on Cr": {"energy_in_the_laboratory_eV": 139, "eV_Å²": {"r²SCAN": 145.0, "ZBL": 159.0}}, "Cr on Ne": {"energy_in_the_laboratory_eV": 358, "eV_Å²": {"r²SCAN": 373.0, "ZBL": 411.0}}}}, {"energy_eV": 300, "area_Å²": {"r²SCAN": 1.37, "LDA": 1.35, "PBE0": 1.37, "ωB97M-V": 1.37, "Hartree–Fock": 1.38, "MP2": 1.36, "CCSD(T)": 1.37, "ZBL": 1.52, "Kr–C": 1.65, "Molière": 1.95}, "formulas'_errors_in_%_of_r²SCAN's_area": {"ZBL": 10.7, "Kr–C": 20.6, "Molière": 42.1}, "nuclear_stopping": {"Ne on Cr": {"energy_in_the_laboratory_eV": 416, "eV_Å²": {"r²SCAN": 230.0, "ZBL": 254.0}}, "Cr on Ne": {"energy_in_the_laboratory_eV": 1073, "eV_Å²": {"r²SCAN": 592.0, "ZBL": 655.0}}}}, {"energy_eV": 1000, "area_Å²": {"r²SCAN": 0.655, "LDA": 0.651, "PBE0": 0.654, "ωB97M-V": 0.655, "Hartree–Fock": 0.657, "MP2": 0.654, "CCSD(T)": 0.654, "ZBL": 0.678, "Kr–C": 0.737, "Molière": 0.815}, "formulas'_errors_in_%_of_r²SCAN's_area": {"ZBL": 3.6, "Kr–C": 12.4, "Molière": 24.4}, "nuclear_stopping": {"Ne on Cr": {"energy_in_the_laboratory_eV": 1388, "eV_Å²": {"r²SCAN": 366.0, "ZBL": 379.0}}, "Cr on Ne": {"energy_in_the_laboratory_eV": 3577, "eV_Å²": {"r²SCAN": 944.0, "ZBL": 978.0}}}}, {"energy_eV": 3000, "area_Å²": {"r²SCAN": 0.29, "LDA": 0.289, "PBE0": 0.29, "ωB97M-V": 0.29, "Hartree–Fock": 0.29, "MP2": 0.29, "CCSD(T)": 0.29, "ZBL": 0.289, "Kr–C": 0.308, "Molière": 0.313}, "formulas'_errors_in_%_of_r²SCAN's_area": {"ZBL": -0.4, "Kr–C": 6.2, "Molière": 8.1}, "nuclear_stopping": {"Ne on Cr": {"energy_in_the_laboratory_eV": 4164, "eV_Å²": {"r²SCAN": 486.0, "ZBL": 484.0}}, "Cr on Ne": {"energy_in_the_laboratory_eV": 10730, "eV_Å²": {"r²SCAN": 1250.0, "ZBL": 1250.0}}}}]}, "electronic_states": {"about": "In r²SCAN. The screening is the energy as a share of the bare nuclei's repulsion. The spin is the excess of electrons with one spin over those with the other, or 2S. Where S² is well over S(S + 1), the determinant mixes several spin states, and its spin needn't be the true ground state's. Other methods' spins are given where their lowest configuration's differs. A dipole is positive if the second atom's end is. The next configuration's energy is over the lowest's, and is given only where one that was run lies within 1 eV. It has to differ in its numbers of σ, π, δ or φ electrons, or of doubly filled orbitals.", "values": [{"distance_Å": 0.125, "screening": 0.423, "electrons": "16 σ, 14 π, 4 δ", "spin": 2, "S²": 2.14, "highest_filled_level_eV": -6.02, "dipole_D": -2.09, "starts_tried": 11}, {"distance_Å": 0.15, "screening": 0.368, "electrons": "16 σ, 14 π, 4 δ", "spin": 4, "S²": 6.0, "highest_filled_level_eV": -5.5, "dipole_D": -0.95, "next_configuration_eV": 0.78, "starts_tried": 16}, {"distance_Å": 0.2, "screening": 0.28, "electrons": "17 σ, 13 π, 4 δ", "spin": 2, "S²": 2.01, "highest_filled_level_eV": -4.16, "dipole_D": -1.65, "next_configuration_eV": 0.25, "starts_tried": 12}, {"distance_Å": 0.25, "screening": 0.218, "electrons": "16 σ, 14 π, 4 δ", "spin": 2, "S²": 2.0, "highest_filled_level_eV": -3.98, "dipole_D": 3.73, "next_configuration_eV": 0.44, "starts_tried": 10}, {"distance_Å": 0.3, "screening": 0.176, "electrons": "16 σ, 14 π, 4 δ", "spin": 2, "S²": 2.01, "highest_filled_level_eV": -4.23, "dipole_D": 3.85, "starts_tried": 11}, {"distance_Å": 0.35, "screening": 0.145, "electrons": "16 σ, 14 π, 4 δ", "spin": 2, "S²": 2.04, "highest_filled_level_eV": -4.59, "dipole_D": 3.32, "starts_tried": 13}, {"distance_Å": 0.4, "screening": 0.117, "electrons": "18 σ, 12 π, 4 δ", "spin": 0, "S²": 0.0, "highest_filled_level_eV": -3.84, "dipole_D": 2.02, "next_configuration_eV": 0.65, "starts_tried": 10}, {"distance_Å": 0.45, "screening": 0.0929, "electrons": "18 σ, 12 π, 4 δ", "spin": 0, "S²": 0.0, "highest_filled_level_eV": -4.67, "dipole_D": 1.97, "next_configuration_eV": 0.73, "starts_tried": 9}, {"distance_Å": 0.5, "screening": 0.0739, "electrons": "18 σ, 12 π, 4 δ", "spin": 0, "S²": 0.0, "highest_filled_level_eV": -4.55, "dipole_D": 1.78, "spin_in_other_methods": {"Hartree–Fock": 2}, "next_configuration_eV": 0.42, "starts_tried": 8}, {"distance_Å": 0.6, "screening": 0.0483, "electrons": "18 σ, 12 π, 4 δ", "spin": 0, "S²": 0.0, "highest_filled_level_eV": -4.4, "dipole_D": 0.95, "spin_in_other_methods": {"Hartree–Fock": 2}, "next_configuration_eV": 0.15, "starts_tried": 13}, {"distance_Å": 0.7, "screening": 0.0335, "electrons": "18 σ, 12 π, 4 δ", "spin": 0, "S²": 0.0, "highest_filled_level_eV": -4.33, "dipole_D": -0.3, "spin_in_other_methods": {"Hartree–Fock": 2}, "next_configuration_eV": 0.21, "starts_tried": 18}, {"distance_Å": 0.8, "screening": 0.0246, "electrons": "18 σ, 12 π, 4 δ", "spin": 0, "S²": 0.0, "highest_filled_level_eV": -4.28, "dipole_D": -1.64, "next_configuration_eV": 0.46, "starts_tried": 16}, {"distance_Å": 0.9, "screening": 0.0186, "electrons": "18 σ, 12 π, 4 δ", "spin": 0, "S²": 0.0, "highest_filled_level_eV": -4.14, "dipole_D": -2.53, "next_configuration_eV": 0.51, "starts_tried": 16}, {"distance_Å": 1.0, "screening": 0.0138, "electrons": "18 σ, 14 π, 2 δ", "spin": 4, "S²": 6.04, "highest_filled_level_eV": -3.95, "dipole_D": -2.53, "next_configuration_eV": 0.32, "starts_tried": 18}, {"distance_Å": 1.1, "screening": 0.00969, "electrons": "18 σ, 14 π, 2 δ", "spin": 4, "S²": 6.05, "highest_filled_level_eV": -3.79, "dipole_D": -2.31, "starts_tried": 16}, {"distance_Å": 1.2, "screening": 0.00671, "electrons": "18 σ, 14 π, 2 δ", "spin": 4, "S²": 6.05, "highest_filled_level_eV": -3.68, "dipole_D": -2.05, "starts_tried": 17}, {"distance_Å": 1.3, "screening": 0.00462, "electrons": "18 σ, 14 π, 2 δ", "spin": 4, "S²": 6.07, "highest_filled_level_eV": -3.61, "dipole_D": -1.9, "starts_tried": 17}, {"distance_Å": 1.4, "screening": 0.00321, "electrons": "18 σ, 14 π, 2 δ", "spin": 4, "S²": 6.12, "highest_filled_level_eV": -3.56, "dipole_D": -1.89, "next_configuration_eV": 0.67, "starts_tried": 18}, {"distance_Å": 1.5, "screening": 0.0023, "electrons": "18 σ, 14 π, 2 δ", "spin": 4, "S²": 6.22, "highest_filled_level_eV": -3.53, "dipole_D": -2.01, "next_configuration_eV": 0.25, "starts_tried": 20}, {"distance_Å": 1.6, "screening": 0.00167, "electrons": "18 σ, 14 π, 2 δ", "spin": 6, "S²": 12.0, "highest_filled_level_eV": -2.53, "dipole_D": -4.03, "spin_in_other_methods": {"LDA": 4, "PBE0": 4, "ωB97M-V": 4, "Hartree–Fock": 4, "CCSD(T)": 4}, "next_configuration_eV": 0.09, "starts_tried": 20}, {"distance_Å": 1.8, "screening": 0.000833, "electrons": "18 σ, 14 π, 2 δ", "spin": 6, "S²": 12.0, "highest_filled_level_eV": -2.92, "dipole_D": -3.05, "spin_in_other_methods": {"ωB97M-V": 4}, "next_configuration_eV": 0.58, "starts_tried": 17}, {"distance_Å": 2.0, "screening": 0.000444, "electrons": "18 σ, 14 π, 2 δ", "spin": 6, "S²": 12.0, "highest_filled_level_eV": -3.23, "dipole_D": -2.31, "next_configuration_eV": 0.9, "starts_tried": 17}, {"distance_Å": 2.2, "screening": 0.000251, "electrons": "18 σ, 14 π, 2 δ", "spin": 6, "S²": 12.0, "highest_filled_level_eV": -3.45, "dipole_D": -1.73, "starts_tried": 18}, {"distance_Å": 2.4, "screening": 0.000147, "electrons": "18 σ, 14 π, 2 δ", "spin": 6, "S²": 12.0, "highest_filled_level_eV": -3.59, "dipole_D": -1.27, "starts_tried": 17}, {"distance_Å": 2.6, "screening": 8.68e-05, "electrons": "18 σ, 14 π, 2 δ", "spin": 6, "S²": 12.0, "highest_filled_level_eV": -3.68, "dipole_D": -0.91, "starts_tried": 17}, {"distance_Å": 2.8, "screening": 4.91e-05, "electrons": "18 σ, 14 π, 2 δ", "spin": 6, "S²": 12.0, "highest_filled_level_eV": -3.73, "dipole_D": -0.64, "starts_tried": 17}]}, "convergence_with_the_basis": [{"distance_Å": 0.25, "r²SCAN_eV": {"double_zeta": 3051.7, "triple_zeta": 3017.8, "quadruple_zeta": 3016.6}, "triple_over_quadruple_in_%": 0.0}, {"distance_Å": 0.6, "r²SCAN_eV": {"double_zeta": 284.8, "triple_zeta": 278.3, "quadruple_zeta": 277.8}, "triple_over_quadruple_in_%": 0.2}, {"distance_Å": 1.1, "r²SCAN_eV": {"double_zeta": 30.64, "triple_zeta": 30.46, "quadruple_zeta": 30.44}, "triple_over_quadruple_in_%": 0.1}, {"distance_Å": 1.6, "r²SCAN_eV": {"double_zeta": 3.551, "triple_zeta": 3.605, "quadruple_zeta": 3.604}, "triple_over_quadruple_in_%": 0.0}], "against_VASP": {"about": "How close VASP's PAW files can come. These are other runs than those above: r²SCAN without spin and with Fermi smearing of 0.3 eV, for the pair and its atoms, so that both codes treat spin and occupations alike. The values are free energies. VASP had its PBE-made files, a cubic box of 11 Å and the stated cutoff. Its error is against PySCF with all electrons, and includes those of its frozen cores, its overlapping spheres, its cutoff and its box, and that of PySCF's basis. The box's reached 3.5% in tests with Cs, at 3 eV. VASP's error is given as a percentage only where the all-electron repulsion is over 3 eV. A null is a run that didn't converge or finish, as VASP's may not where its spheres overlap far.", "values": [{"distance_Å": 0.7, "all_electrons_eV": 160.9, "VASP_eV": {"Ne and Cr at 400 eV": 153.4, "Ne and Cr_pv at 400 eV": 195.2, "Ne_GW and Cr_sv_GW at 900 eV": 242.4}, "error_in_%": {"Ne and Cr at 400 eV": -4.6, "Ne and Cr_pv at 400 eV": 21.4, "Ne_GW and Cr_sv_GW at 900 eV": 50.7}}, {"distance_Å": 0.8, "all_electrons_eV": 101.7, "VASP_eV": {"Ne and Cr at 400 eV": 96.22, "Ne and Cr_pv at 400 eV": 115.6, "Ne_GW and Cr_sv_GW at 900 eV": 139.2}, "error_in_%": {"Ne and Cr at 400 eV": -5.4, "Ne and Cr_pv at 400 eV": 13.6, "Ne_GW and Cr_sv_GW at 900 eV": 36.8}}, {"distance_Å": 0.9, "all_electrons_eV": 66.68, "VASP_eV": {"Ne and Cr at 400 eV": 59.87, "Ne and Cr_pv at 400 eV": 68.45, "Ne_GW and Cr_sv_GW at 900 eV": 80.63}, "error_in_%": {"Ne and Cr at 400 eV": -10.2, "Ne and Cr_pv at 400 eV": 2.7, "Ne_GW and Cr_sv_GW at 900 eV": 20.9}}, {"distance_Å": 1.0, "all_electrons_eV": 43.41, "VASP_eV": {"Ne and Cr at 400 eV": 37.14, "Ne and Cr_pv at 400 eV": 41.16, "Ne_GW and Cr_sv_GW at 900 eV": 47.72}, "error_in_%": {"Ne and Cr at 400 eV": -14.4, "Ne and Cr_pv at 400 eV": -5.2, "Ne_GW and Cr_sv_GW at 900 eV": 9.9}}, {"distance_Å": 1.1, "all_electrons_eV": 27.62, "VASP_eV": {"Ne and Cr at 400 eV": 23.36, "Ne and Cr_pv at 400 eV": 25.73, "Ne_GW and Cr_sv_GW at 900 eV": 28.82}, "error_in_%": {"Ne and Cr at 400 eV": -15.4, "Ne and Cr_pv at 400 eV": -6.8, "Ne_GW and Cr_sv_GW at 900 eV": 4.3}}, {"distance_Å": 1.2, "all_electrons_eV": 17.19, "VASP_eV": {"Ne and Cr at 400 eV": 14.95, "Ne and Cr_pv at 400 eV": 16.56, "Ne_GW and Cr_sv_GW at 900 eV": 17.58}, "error_in_%": {"Ne and Cr at 400 eV": -13.0, "Ne and Cr_pv at 400 eV": -3.7, "Ne_GW and Cr_sv_GW at 900 eV": 2.3}}, {"distance_Å": 1.3, "all_electrons_eV": 10.52, "VASP_eV": {"Ne and Cr at 400 eV": 9.657, "Ne and Cr_pv at 400 eV": 10.66, "Ne_GW and Cr_sv_GW at 900 eV": 10.73}, "error_in_%": {"Ne and Cr at 400 eV": -8.2, "Ne and Cr_pv at 400 eV": 1.3, "Ne_GW and Cr_sv_GW at 900 eV": 2.0}}, {"distance_Å": 1.4, "all_electrons_eV": 6.353, "VASP_eV": {"Ne and Cr at 400 eV": 6.181, "Ne and Cr_pv at 400 eV": 6.69, "Ne_GW and Cr_sv_GW at 900 eV": 6.502}, "error_in_%": {"Ne and Cr at 400 eV": -2.7, "Ne and Cr_pv at 400 eV": 5.3, "Ne_GW and Cr_sv_GW at 900 eV": 2.3}}, {"distance_Å": 1.5, "all_electrons_eV": 3.804, "VASP_eV": {"Ne and Cr at 400 eV": 3.87, "Ne and Cr_pv at 400 eV": 4.08, "Ne_GW and Cr_sv_GW at 900 eV": 3.904}, "error_in_%": {"Ne and Cr at 400 eV": 1.7, "Ne and Cr_pv at 400 eV": 7.2, "Ne_GW and Cr_sv_GW at 900 eV": 2.6}}, {"distance_Å": 1.6, "all_electrons_eV": 2.272, "VASP_eV": {"Ne and Cr at 400 eV": 2.358, "Ne and Cr_pv at 400 eV": 2.442, "Ne_GW and Cr_sv_GW at 900 eV": 2.335}}, {"distance_Å": 1.8, "all_electrons_eV": 0.841, "VASP_eV": {"Ne and Cr at 400 eV": 0.871, "Ne and Cr_pv at 400 eV": 0.926, "Ne_GW and Cr_sv_GW at 900 eV": 0.859}}, {"distance_Å": 2.0, "all_electrons_eV": 0.363, "VASP_eV": {"Ne and Cr at 400 eV": 0.374, "Ne and Cr_pv at 400 eV": 0.416, "Ne_GW and Cr_sv_GW at 900 eV": 0.372}}]}, "run_times": ["a free atom's levels in PySCF, in r²SCAN and then Hartree–Fock, to choose its frozen core, 2 runs (1 atoms): 2 to 7 s each on 16 vCPUs (AMD EPYC).", "all-electron runs of a free atom in PySCF: a search of its configurations in r²SCAN, and then LDA, PBE0, ωB97M-V, Hartree–Fock, MP2 and CCSD(T), 2 runs (1 atoms): 5 to 78 s each on 16 vCPUs (AMD EPYC, Intel Xeon).", "all-electron runs of the pair at each distance in PySCF: a search of its configurations in r²SCAN, and then LDA, PBE0, ωB97M-V, Hartree–Fock, MP2 and CCSD(T) (2 atoms): 3,350 s on 16 vCPUs (AMD EPYC).", "a search of the pair's configurations, in all-electron Hartree–Fock in PySCF (2 atoms): 296 s on 16 vCPUs (AMD EPYC).", "all-electron runs of a free atom in PySCF, from each high-spin filling of its s and d orbitals: r²SCAN, LDA, PBE0, ωB97M-V, Hartree–Fock, MP2 and CCSD(T) (1 atoms): 167 s on 16 vCPUs (AMD EPYC).", "all-electron r²SCAN single points without spin in PySCF, of the pair and its atoms (2 atoms): 91 s on 16 vCPUs (AMD EPYC)."]}